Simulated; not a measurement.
{"formula": "V2CrRu", "space_group": "P4/mmm", "property": "Mössbauer parameters", "of": {"nucleus": "99Ru"}, "method": {"name": "r²SCAN", "program": "dft", "known_error": "In our tests its isomer shifts missed 11 measured ones by 0.06 mm/s on average, of a range of 1.9."}, "notes": ["The parameters are for atoms at rest. Velocities are for the γ ray of 89.4 keV. The coupling is eQVzz, for the excited level's tabulated quadrupole moment Q of +231 mb (Stone, IAEA, INDC(NDS)-0833, 2021).", "The hyperfine field rests on the calculated magnetic order, leaves out its orbital and dipolar parts, which can be as large, and isn't given as a value. In our tests on two oxides, with parallel spins, it was 0.9 and 2.9 times the measured one.", "The isomer shift is against Ru metal, from the density at the nucleus by a straight line that is fitted to the measured shifts of 11 sites. Four of those are complex ions, which we calculated in salts of our own choice. We haven't compared this nucleus's calculated couplings with measured ones.", "The gradients are those of the magnetic state, whose order, uneven filling of the orbitals or slight distortion can give a site a gradient or an asymmetry that the structure's symmetry forbids.", "The remaining notes are on the crystal's structure and ground state.", "r²SCAN puts the magnetic metals Cr, Fe and Co too low in energy beside many of their compounds, so one that has been made can seem unstable, most of all where that element is among its competing phases.", "r²SCAN can give a metal moments that are too large, or that the real one lacks, and can choose the wrong order."], "structure": {"cell": {"a": 2.95, "c": 5.934}, "sites": [["V", "2g", 0, 0, 0.2414], ["Cr", "1c", 0.5, 0.5, 0], ["Ru", "1d", 0.5, 0.5, 0.5]], "relaxed_in": "r²SCAN", "starting_structure": "a calculated one from the Open Quantum Materials Database"}, "values": {"sites": {"Ru": {"isomer_shift_mm_per_s": 0.13, "quadrupole_coupling_mm_per_s": -0.11, "Vzz_1e21_V_per_m2": -1.38, "asymmetry": 0, "Vzz_axis": "along c", "contact_hyperfine_field_T": null}}}, "ground_state": {"method": "r²SCAN", "program": "dft", "energy_above_hull_meV_per_atom": 19, "magnetic_order": "ferrimagnetic"}, "notes_on_the_results": {"notes": ["At Ru the calculation gives a contact hyperfine field of size 2.8 T.", "By Löwdin's projections, Ru's d orbitals hold 7.35 electrons, and dxy + dx²−y² − (dxz + dyz)/2 − dz² is +0.02, with z along the axis of Vzz. These counts move charge from anions to cations, so they compare only between sites with like neighbours, and to about 0.03 electron. A positive imbalance makes Vzz more positive, but uneven p orbitals, which aren't counted, often outweigh it."]}, "run_times": {"this_property": ["r²SCAN single point with electric field gradients, 2 runs (4 atoms, spin-polarised): 48 s (7,744 k-points) and 1.7 min (18,772 k-points) on 16 vCPUs (AMD EPYC).", "r²SCAN single point (4 atoms, 3,872 k-points, spin-polarised): 85 s on 4 vCPUs (AMD EPYC).", "Together these used 45 vCPU-minutes."]}}